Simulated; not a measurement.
{"formula": "Ni3Sn2S2", "space_group": "R-3m", "property": "optical response and colour of a metal", "method": {"name": "r²SCAN", "program": "dft", "known_error": "In our tests on 21 metals, its reflectance near 633 nm missed the measured one by 4 percentage points in the median, but by 19 to 28 in copper, TiN and AuAl₂, and in an earlier test by 38 in VN."}, "notes": ["The spectrum is that of independent particles, without local fields or spin–orbit coupling. The free electrons' damping isn't calculated, but taken as 0.1 eV. The transitions between bands are smeared by 0.1 eV, and their lifetimes, which would smooth peaks and dips, are left out.", "A reflectance is a flat surface's at normal incidence, and the colour is that of its mirror reflection in daylight. They and ε are means over polarisations. The film is free-standing and has that mean ε, and the sunlight is AM1.5G. The sphere is far smaller than the wavelength, and a value for a range is a mean over photon energy. The dip is the lowest clear local minimum from 390 to 750 nm, and its place is only rough.", "The lowest plasmon is taken as the first energy at which ε₁ rises through zero with an ε₂ under 2, or under 5 if that zero is sharp. The strongest peak of energy loss can lie far higher. Over 8 eV ε₁ often grazes zero, so the plasmon can be many eV wide, and another zero could have counted. Its energy hasn't been tested against measurement."], "structure": {"cell": {"a": 5.503, "c": 13.048}, "sites": [["Ni", "9d", 0.5, 0, 0.5], ["Sn", "3a", 0, 0, 0], ["Sn", "3b", 0, 0, 0.5], ["S", "6c", 0, 0, 0.2794]], "relaxed_in": "r²SCAN", "starting_structure": "a measured one from the Crystallography Open Database"}, "values": {"unscreened_plasma_energy_of_free_electrons_eV": 3.35, "least_unscreened_plasma_energy_over_polarisations_eV": 2.45, "polarisation_of_plasmon_and_onset": "across c", "lowest_plasmon_eV": 18.47, "interband_onset_eV": null, "reflectance_percent": {"450 nm": 44, "550 nm": 47, "633 nm": 52, "650 nm": 52}, "permittivity_at_633_nm": {"ε1": -1.6, "ε2": 17}, "dip_in_reflectance": {"wavelength_nm": 480, "reflectance_percent": 42}, "interband_ε2": {"0.5 eV": 57, "0.75 eV": 34, "1 eV": 25, "1.25 eV": 25, "1.5 eV": 21, "2 eV": 16, "3 eV": 11, "5 eV": 7.7}, "plasmonic_quality_−ε1/ε2_at_633_nm": 0.09, "colour_CIELAB": {"L*": 75, "a*": 3, "b*": 5, "C*": 6}, "sunlight_absorbed_by_an_opaque_piece_percent": 47, "daylight_through_a_10_nm_film_percent": 34, "width_of_hyperbolic_range_eV": 0.0, "absorption_of_a_small_sphere_in_water_um2_per_um3": {"400 to 700 nm": 16, "700 to 1350 nm": 5.9}, "mean_interband_ε2_from_800_to_2500_nm": 30}, "ground_state": {"method": "r²SCAN", "program": "dft", "energy_above_hull_meV_per_atom": 0, "magnetic_order": "none"}, "notes_on_the_results": {"notes": ["The free electrons' plasma energy is 3.35 eV (3.7 across c and 2.4 along c). The plasmon is given for light polarised across c, where the crystal conducts best. That polarisation's ε₁ first rises through zero at 2.59 eV, but with an ε₂ of 11 that is too damped to count as a plasmon. The lowest zero that is sharp, or has little loss, is the plasmon at 18.47 eV.", "Up to 8 eV, the mean ε₂ of the transitions between bands has local peaks of 15 at 3.3 eV and 9.4 at 5.7 eV. For light polarised across c, the ε₂ of the transitions between bands is already over 1 at 0.3 eV, the lowest energy that is looked at, so no onset is given. A clear window, in which it stays under 1 just above the plasmon, is looked for only where the plasmon lies under 5 eV.", "At 633 nm, by axis, ε is −5.1 + 20i across c and 5.4 + 11i along c. Depending on the polarisation, it reflects 59% across c and 37% along c, a contrast of 21 points by the unrounded values.", "The absorption of a small sphere of it in water has no strong, clear peak between 0.5 and 5 eV, but rises to 51 μm² per μm³ by 5 eV. The sphere's plasmon needs ε₁ near −3.5 and a small ε₂.", "From 0.90 eV to 2.58 eV, ε₁ is negative for one polarisation and positive for another, and that is the widest of several such stretches. But to count as hyperbolic it has to be larger in size than ε₂ in both, and no such range is 0.05 eV wide. Within that stretch it comes nearest at 2.08 eV, where ε is −5.9 + 17i across c and 6.4 + 9.1i along c."]}, "run_times": {"this_property": ["r²SCAN single point with independent-particle optics (7 atoms, 8×8×8 k-mesh, 50 empty bands): 18 min on 4 vCPUs (AMD EPYC)."]}}